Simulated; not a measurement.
{"formula": "Au5In2", "space_group": "C2/m", "property": "orbital make-up of the electronic states", "method": {"name": "r²SCAN, with Löwdin's projections of the states", "program": "our DFT code", "known_error": "In our tests on 61 crystals, our DFT code and VASP agreed within 0.05 eV on a centre and 1 point on a share nine times in ten, but another choice of orbitals often changes a share by 10 to 60% of itself, and typically moves a centre by 0.1 eV, or by 0.3 for an early metal's d and 0.7 for a metal's p."}, "notes": ["Our DFT code projects the states on free atoms' orbitals, made orthogonal by Löwdin's method, and our own script averages over energy, so counts and shares are approximate.", "A shell's centre is the mean energy of the middle 80% of its filled states, over all its element's atoms, and its marks are the means around their 10% and 90% points. Its count includes its share of the bonds, so a formally empty shell has one too.", "Energies are from the Fermi level, and states are counted down to −12 eV, or −17 for In 5s and In 5p. A shell may have gaps between its marks, so its centre is a mean and needn't be a level. Weight in a distant band can pull a mark far out, and the centre too.", "Densities of states are of both spins, and are converged to about 5%, except beside narrow peaks and in dips. Those at the Fermi level are averaged over about 0.1 eV, so beside a steep edge they take in its tail.", "The rest of the states lies in shells that aren't named, such as most elements' outer s, or in no orbital, as between the atoms. Most metals' empty p shells aren't projected on, so their neighbours' counts and shares take in part of that weight.", "These states are calculated without spin–orbit coupling, which would split Au 5d and In 5p."], "caution": "The crystal's structure or ground state is in some doubt; see the notes after the results.", "structure": {"cell": {"a": 7.747, "b": 7.629, "c": 4.769, "beta": 104.06}, "sites": [["Au", "2a", 0, 0, 0], ["Au", "8j", 0.1053, 0.315, 0.7861], ["In", "4i", 0.2491, 0, 0.6245]], "relaxed_in": "r²SCAN", "starting_structure": "a calculated one from the Alexandria database"}, "values": {"filled_shells": {"Au 5d": {"electrons_per_atom": 9.7, "centre_eV": -4.7, "lower_mark_eV": -6.3, "upper_mark_eV": -3.0}, "In 5s": {"electrons_per_atom": 1.4, "centre_eV": -5.72, "lower_mark_eV": -8.8, "upper_mark_eV": -1.0}, "In 5p": {"electrons_per_atom": 2.3, "centre_eV": -3.93, "lower_mark_eV": -7.5, "upper_mark_eV": -0.6}}, "states_at_the_fermi_level_per_eV_per_atom": 0.29, "mean_states_per_eV_per_atom_in_ranges_from_the_fermi_level": {"−1.5 to 0 eV": 0.31, "−0.3 to 0 eV": 0.3, "0 to 0.3 eV": 0.3, "0 to 1.5 eV": 0.31}, "shares_at_the_fermi_level_percent": {"In 5p": 35, "Au 5d": 20, "In 5s": 13, "the rest": 31}, "states_at_the_fermi_level_per_eV_per_atom_of_its_element": {"Au 5d": 0.082, "In 5s": 0.13, "In 5p": 0.36}}, "ground_state": {"method": "r²SCAN", "program": "our DFT code", "energy_above_hull_meV_per_atom": 29, "magnetic_order": "none"}, "notes_on_the_results": {"notes": ["Within 1.5 eV of the Fermi level the density of states, per eV and atom and averaged over about 0.1 eV, is highest (0.41) at +1.15 eV. Within 1.5 eV of the Fermi level it is lowest (0.26) at +0.75 eV.", "The remaining notes are on the crystal's structure and ground state.", "The crystal's relaxation moved far from the starting structure.", "Another structure of this formula, one from Alexandria in space group C2/c, lies 13 meV per atom below the crystal."]}, "run_times": {"this_property": ["Our DFT code, r²SCAN single point with density of states (7 atoms, 392 k-points, 2,016-point k-mesh for the density of states): 28 s on 16 vCPUs (Intel Xeon)."]}}